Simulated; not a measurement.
{"formula": "Rb2Zr(PO4)2", "space_group": "P-3", "property": "Bader charges", "method": {"name": "r²SCAN, with Bader's analysis of the density", "program": "our DFT code", "known_error": "In our tests on over 100 crystals, our DFT code's and VASP's mean charges of an element differed by 0.01 e in the median, and by about 0.3 e at most, in perchlorates, where our DFT code's match a calculation with all the electrons."}, "notes": ["Sites are numbered by element in the order of the structure's list, and are given only where an element's atoms differ by 0.05 e or more.", "A Bader charge is not an oxidation state: in a salt it's usually smaller, and in an alloy it also counts how the atoms share the space.", "Our own script averages the atoms' charges, and gives any maximum of the density on a bond between two like atoms of a non-metal or metalloid to those atoms.", "The remaining notes are on the crystal's structure and ground state.", "The gap in r²SCAN is typically 20 to 30% too narrow, by our tests."], "structure": {"cell": {"a": 5.303, "c": 9.234}, "sites": [["Rb", "2d", "1/3", "2/3", 0.3454], ["Zr", "1a", 0, 0, 0], ["P", "2d", "1/3", "2/3", 0.8116], ["O", "2d", "1/3", "2/3", 0.6479], ["O", "6g", 0.1117, 0.3608, 0.8695]], "relaxed_in": "r²SCAN", "starting_structure": "a calculated one, made by putting other elements into a structure from the Materials Project or the Crystallography Open Database and relaxing it with the learned potential PET-OMat"}, "values": {"mean_charges_e": {"Rb": 0.9, "Zr": 2.82, "P": 3.88, "O": -1.55}, "charges_of_unlike_sites_e": {"O1": -1.59, "O2": -1.53}, "mean_basin_volumes_Å3": {"Rb": 26.7, "Zr": 10.0, "P": 2.7, "O": 17.2}}, "ground_state": {"method": "r²SCAN", "program": "our DFT code", "energy_above_hull_meV_per_atom": 0, "magnetic_order": "none"}, "notes_on_the_results": {"notes": ["The basins leave out 8% of the cell, where the density is under 0.001 electrons per bohr³."]}, "run_times": {"this_property": ["Our DFT code, r²SCAN single point with Bader charges (13 atoms, 196 k-points): 31 s on 4 vCPUs (Intel Xeon)."]}}